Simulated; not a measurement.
{"formula": "NiIrTeO6", "space_group": "P-31c", "property": "band gap", "method": {"name": "HSE06, without phonons or spin–orbit coupling", "program": "The DFT code (and the DFT code for the ground state's spin–orbit coupling)", "known_error": "In our tests on 44 magnetic insulators of 3d metals, HSE06 missed the measured gap, mostly an edge of absorption, by 0.7 eV on average, and was usually too wide."}, "notes": ["The least direct gap is taken within one spin.", "HSE06 with spin–orbit coupling isn't set up here for magnets.", "Spin–orbit coupling, which is left out, may change this gap.", "An atomic sphere holds only a third to three quarters of a 4d or 5d ion's spin.", "The remaining notes are on the crystal's structure and ground state.", "The ground state's two gaps alone don't show whether spin–orbit coupling has inverted the bands.", "The magnetic orders were compared without spin–orbit coupling, which is strong on Ir, and can change which is lowest.", "r²SCAN+U can choose the wrong magnetic order, or give one to a crystal that really has none."], "caution": "Some of these results are doubtful; see the notes after them.", "structure": {"cell": {"a": 5.147, "c": 8.687}, "sites": [["Ni", "2b", 0, 0, 0], ["Ir", "2c", "1/3", "2/3", 0.25], ["Te", "2d", "2/3", "1/3", 0.25], ["O", "12i", 0.0052, 0.349, 0.6311]], "relaxed_in": "r²SCAN+U (U = 2.4 eV on Ni)", "starting_structure": "a calculated one from the Alexandria database"}, "values": {"band_gap_eV": 0.43, "gap_type": "indirect", "valence_top_at": "M", "conduction_bottom_at": "Γ", "least_direct_gap_eV": 0.74, "least_direct_gap_at": "Γ", "band_gap_with_spin_orbit_eV": null, "sizes_of_the_largest_moments_within_atomic_spheres_μB": {"Ni": 1.75, "Ir": 0.51}}, "ground_state": {"method": "r²SCAN+U", "program": "The DFT code, and the DFT code for spin–orbit coupling, in r²SCAN's locally collinear form", "energy_above_hull_meV_per_atom": 91, "band_gap_eV": 0.0, "band_gap_with_spin_orbit_eV": 0.1, "magnetic_order": "ferrimagnetic", "kind_of_order_is_decided_in_this_method": false}, "notes_on_the_results": {"notes": ["Both edges belong to the minority spin.", "HSE06 can hold up moments and open a false gap in a compound of a 4d or 5d metal that is really a metal, as many ruthenates and molybdates are.", "The remaining notes are on the crystal's structure and ground state.", "The magnetic order is undecided, since the lowest states are too close to rank with confidence.", "The Ir ions lie on a symmetry axis and, by a rough count from the net moment, may have their d level partly filled. Uniform strains that split it led to no clearly lower state, but no run started from a Jahn–Teller distortion that alternates from ion to ion. So r²SCAN+U could have missed a gap that needs such a distortion, or an order of the orbitals or charges.", "The crystal comes out as a metal with its U, which suits insulators: a U favours moments, and an order of charges or orbitals that would open a gap can be missed.", "That build's U acts on slightly different orbitals, and its runs started from the ground state's moments, but not from its filling of the orbitals. The run with the coupling has a gap of 0.10 eV, and the ground state has none without it, where one under 0.05 eV counts as none.", "With spin–orbit coupling, Ir's spin density can point many ways within each atom, and r²SCAN has no unique form for that. The run with it takes the locally collinear form, which follows the spin's direction at each point. The gap and Ir's spin can depend strongly on that choice, and on the code. The projected form, which is the DFT code's default and takes only the spin along one axis, tends to give narrower gaps, and the multicollinear form wider ones. None is known to be the most accurate."]}, "run_times": {"this_property": ["HSE06 single point with band energies, 3 runs (18 atoms, 75 k-points, spin-polarised): from 86 s (bands at 7 k-points) to 95 s (bands at 3 k-points) on 16 vCPUs (AMD EPYC), summing to 4.5 min.", "PBEsol+U single point, 5 runs (18 atoms, 18 k-points, spin-polarised): 7 to 14 s each on 4 vCPUs (AMD EPYC), summing to 49 s.", "PBEsol+U search for the lowest filling of the orbitals (18 atoms, 18 k-points, spin-polarised, light settings): 42 s on 4 vCPUs (AMD EPYC).", "Together these used 78 vCPU-minutes."]}}